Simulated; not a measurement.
{"formula": "UO2(O2)·4H2O", "space_group": "C2/c", "property": "relaxed structure and formation energy", "method": {"name": "r²SCAN+rVV10", "program": "dft", "known_error": "On molecular and organic crystals with hydrogen in our tests, none with a Hubbard U, it put 14 formation energies 0.1 eV per atom below their measured enthalpies, and made volumes 5% too small, on average."}, "notes": ["The values with spin–orbit coupling rest on a further run, with no atom moved. All the others leave it out. With Pa to Cm we haven't tested the coupling's effect on the formation energy against measurement, and it can differ much between functionals and between programs.", "The hull is built from a list of measured and predicted phases of these elements, in the same method. Most of those were relaxed by a learned potential and then loosely by DFT, which in a few left the potential's cell as it was.", "In our tests the cohesive energies of Th to Cm missed by up to 1 eV per atom.", "The formation energy leaves out zero-point energy, which matters with so much hydrogen.", "A label such as O1 counts that element's sites, in the structure's order.", "The formation energy is relative to α-U, O₂ molecules and H₂ molecules.", "Our list of phases has no other structure of this formula, so none was compared.", "Uranium has no stable isotope, so this crystal is radioactive.", "Where empty 5f levels set the gap, that in r²SCAN+rVV10 can be far narrower than a hybrid functional's, and we haven't tested it against measurement.", "With spin–orbit coupling a gap in r²SCAN+rVV10 is usually too narrow, so it needn't be nearer the real one than the gap without."], "values": {"formation_energy_eV_per_atom": -1.505, "energy_above_hull_meV_per_atom": 18, "cohesive_energy_eV_per_atom": 4.3, "band_gap_eV": 2.54, "gap_is_direct": true, "least_direct_gap_eV": 2.54, "density_g_per_cm3": 3.9, "volume_Å3_per_atom": 9.36, "magnetic_order": "none", "formation_energy_with_spin_orbit_eV_per_atom": -1.511, "band_gap_with_spin_orbit_eV": 2.36, "least_direct_gap_with_spin_orbit_eV": 2.36, "dimensions_of_bonding": 1, "is_polar": false, "nearest_neighbours_Å": {"O–H": 0.98, "O–O": 1.44, "U–O": 1.8}, "neighbours": {"U": "8 O (2 at 1.80, 4 at 2.38 and 2 at 2.41 Å, the nearest two 180° apart)", "O1": "1 U at 1.80 Å", "O2": "1 O at 1.44 Å and 2 U at 2.38 Å", "O3": "2 H at 0.98 Å (106° apart)", "O4": "2 H at 0.99 Å (107° apart) and 1 U at 2.41 Å", "H1": "1 O at 0.98 Å, facing 1 O at 1.82 Å (O–H···O 172°)", "H2, H3 and H4": "1 O at 0.98 to 0.99 Å, facing 1 O at 1.65 to 1.74 Å (O–H···O 173 to 179°)"}, "lowest_mixture_of_other_formulas": [{"formula": "H2O", "space_group": "R-3", "share_of_atoms": 0.529, "formation_energy_eV_per_atom": -1.067, "structure_is_from": "the Materials Project"}, {"formula": "UO2(OH)2", "space_group": "Cmce", "share_of_atoms": 0.412, "formation_energy_eV_per_atom": -2.317, "structure_is_from": "the Materials Project"}, {"formula": "O2", "space_group": "C2/m", "share_of_atoms": 0.059, "formation_energy_eV_per_atom": -0.068, "structure_is_from": "the Materials Project"}], "energy_above_that_mixture_meV_per_atom": 18}, "measured": ["Measured at an unlisted temperature: a = 14.068 Å, b = 6.721 Å, c = 8.428 Å and β = 123.36° (Burns and Hughes, American Mineralogist 88, 1165, 2003; COD 9003064). The relaxed volume is 4.4% smaller. In the measured cell, the relaxed fractional coordinates put every atom but H within 0.20 Å of its measured place, and every H within 0.81 Å. A measured place of H is often rough, above all where it was found with X-rays, which hardly see H and put it too near the atom that it is bonded to.", "Measured: density 3.58 g/cm³ (studtite).", "Measured: density 3.64 g/cm³ (studtite, calculated from X-ray cell).", "Measured: formation enthalpy -2384.7 kJ/mol for UO4(H2O)4 (298.15 K, precipitation calorimetry).", "Measured: formation enthalpy -2344 kJ/mol for UH8O8 (at 25 °C, by oxide melt solution calorimetry).", "Measured: volume 9.79 Å³/atom (diffraction)."], "structure": {"cell": {"a": 13.683, "b": 6.575, "c": 8.521, "beta": 123.86}, "sites": [["U", "4a", 0, 0, 0], ["O", "8f", 0.0167, 0.2564, 0.086], ["O", "8f", 0.0634, 0.1187, 0.8063], ["O", "8f", 0.1589, 0.4884, 0.955], ["O", "8f", 0.2084, 0.0621, 0.674], ["H", "8f", 0.0971, 0.4161, 0.4305], ["H", "8f", 0.1187, 0.3597, 0.8945], ["H", "8f", 0.2594, -0.0452, 0.1261], ["H", "8f", 0.2408, 0.4566, 0.1871]], "relaxed_in": "r²SCAN+rVV10", "before_relaxation": {"source": "a measured one from the Crystallography Open Database", "space_group": "C2/c", "cell": {"a": 14.068, "b": 6.721, "c": 8.428, "beta": 123.36}, "sites": [["U", "4a", 0, 0, 0], ["O", "8f", 0.0073, 0.249, 0.074], ["O", "8f", 0.0623, 0.114, 0.8081], ["O", "8f", 0.1565, 0.476, 0.939], ["O", "8f", 0.2026, 0.038, 0.679], ["H", "8f", 0.102, 0.44, 0.44], ["H", "8f", 0.131, 0.338, 0.92], ["H", "8f", 0.242, 0.06, 0.15], ["H", "8f", 0.245, 0.47, 0.183]]}}, "notes_on_the_results": {"notes": ["DFT reaches this structure both by itself and after a learned potential has taken the relaxation's first steps. No distortion of lower symmetry was looked for, except any that an order of spins or orbitals brings, so the crystal may be unstable against one.", "Through its 8 O, U shares edges with 2 U.", "The strongest bonds, judged by their lengths, form chains and separate H₂O groups, and the shortest contact between those is O–H at 1.65 Å. Between atoms other than H it is O–O at 2.64 Å.", "The relaxed crystal is itself among the listed phases, one from the Materials Project, and the Materials Project or the COD lists a sample in its space group.", "No moments survive from a start with parallel spins.", "The band gap is direct, at the zone-boundary point k = (0.5, 0.5, 0). Here k is in the reciprocal axes of the conventional cell."]}, "run_times": {"relaxation_and_ground_state": ["The learned potential PET-OMat, first guess at the structure, which DFT may not use (34 atoms): 12 s on 4 vCPUs (AMD EPYC).", "r²SCAN+rVV10 single point, 2 runs (34 atoms, 30 k-points, spin-polarised): 31 to 37 s each on 16 vCPUs (AMD EPYC).", "r²SCAN+rVV10 single point (34 atoms, 24 k-points): 43 s on 4 vCPUs (AMD EPYC).", "r²SCAN+rVV10 relaxation, 4 runs (34 atoms): from 33 s (135 k-points, 2 steps) to 2.9 min (30 k-points, 18 steps) on 16 vCPUs (AMD EPYC), summing to 5.5 min.", "r²SCAN+rVV10 single point with band energies, 2 runs (34 atoms, 36 k-points): 16 s (bands at 18 k-points) and 18 s (bands at 84 k-points) on 16 vCPUs (AMD EPYC).", "r²SCAN+rVV10+SOC single point with band energies, 2 runs (34 atoms, 24 k-points): 48 s (bands at 12 k-points) and 8.9 min (with a search for the band edges over many further k-points) on 16 vCPUs (AMD EPYC).", "Together these used 4.6 vCPU-hours."]}}